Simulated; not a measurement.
{"material": "amorphous SiO₂/largely crystalline HfO₂ with an oxide layer of 75% Eu and 25% U", "family": "dipole layers between amorphous silica and largely crystalline hafnia", "design": {"dopant": "Eu", "codopant": "U", "share": 25}, "added_cations_1e14_per_cm2": {"Eu": 5.44, "U": 1.81}, "method": "Learned potentials made this structure. NEP89 quenched the two films, and PET-MAD relaxed them, and then, with every mass set to 25 u, melted the middle of the stack at 5000 K, held it at 3200 K for 4.5 ps, cooled it to 1400 K in 9 ps and then to 100 K, and relaxed it. r²SCAN in VASP at 420 eV (PAW, Γ point, dipole correction) then relaxed it for up to 12 steps, towards 0.12 eV/Å. Atoms tagged 0 stayed where the potentials put them, and those tagged 2 moved as one body. A threshold shift is the vacuum step of a blank, which is the same stack with a layer of HfO₂, less this stack's. The learned potential is poor for open 4f shells, so it melted Y in place of Eu, and only the DFT relaxation tells the two apart. There Eu is trivalent, with its 4f electrons held in the core, so their levels are left out of the gap. Our DFT code has no PAW file of Eu, Gd or Yb with 4f in the core, so VASP calculated these cells. The undoped ones are our DFT code's.", "check_against_measurements": "This method missed its check: for six elements, differences between mean shifts were 0.32 V off, where 0.25 was allowed and predicting no change gives 0.44. That supports a large change's direction, and not its size. The other quantities are unchecked. No measured shift was compared for Eu. No measured shift was compared for U.", "limits": "There is no silicon channel, gate metal or fixed charge, and the layer was put at the interface by hand. The potentials have no explicit long-range electrostatics. PET-MAD's energies favour large dipoles more than r²SCAN's do, so it probably exaggerates differences between layers. The slab's free faces can set its gap. The melt's height is fixed by an assumed volume for each oxide, which the added thickness mostly repeats.", "note": "This is one small glass. Its step scatters from glass to glass by 0.6 to 1.2 V, depending on the layer, so only the mean of many is a prediction. A state's shares are of its weight inside VASP's PAW spheres, and another division would give other shares.", "zero_of_the_shifts": "The blank only adds HfO₂ to HfO₂, which should shift nothing, yet its vacuum step lies 0.26 ± 0.05 V from that of the stack with no layer, for an unknown cause. So the zero of these shifts is unsure by about that much, and those from the blank were mostly more negative than the measured ones.", "threshold_shift_of_all_cells_V": {"mean": -0.337, "standard_error": 0.071, "cells": 123, "mean_from_the_stack_with_no_layer": -0.099}, "left_out_of_the_mean_because": "the gap was under 0.2 eV", "r2SCAN": {"vacuum_step_hafnia_less_silica_eV": -2.923, "slab_gap_eV": 0.044, "highest_filled_state_shares": {"O": 0.92, "Si": 0.01, "Hf": 0.0, "U": 0.0, "Eu": 0.07}, "lowest_empty_state_shares": {"O": 0.04, "Si": 0.0, "Hf": 0.01, "U": 0.95, "Eu": 0.0}, "threshold_shift_V": 1.221, "largest_force_left_eV_per_angstrom": 0.366, "dopants": {"Eu": {"effective_coordination_number": 4.74, "oxygen_bond_angstrom": 2.277, "share_of_its_oxygens_on_Si": 0.62, "share_of_its_oxygens_on_Hf": 0.5}, "U": {"effective_coordination_number": 5.45, "oxygen_bond_angstrom": 2.085, "share_of_its_oxygens_on_Si": 0.0, "share_of_its_oxygens_on_Hf": 1.0}}, "Si_O_Si_bridges": 40, "oxygens_on_one_Si": 16, "O_O_bonds": 0}, "structure_from_the_learned_potentials": {"cell_angstrom": [10.5, 10.5, 29.0], "elements": "O O O O O Si Si Si Si O Si Si O O O O O O O O Si Si O O Si Si O O O O Si O O Si Si O O Si O O Si Si Si Si O Si O O O O O O Si Si O O O Si O O O O O Si O O O O O Si O O Hf O Hf Hf Hf Hf O O O O O O O O O O O Hf O O O O O O O O O O O O O O Hf Hf Hf O O O O O Hf Hf Hf O O O O O Hf Hf Hf Hf Hf Hf O Hf O Hf Hf O O O O O Hf Hf O O Hf O O O U O U O O O O Eu O Eu O O Eu Eu O O O O O O O Eu Eu", "tags": "01101001111001001110010101100011110000111111101110000111000000000011100122111121112121122122212112121221121221212121121212212222112211112122211211111111111111111111111", "positions_angstrom": [[1.5, 6.109, 8.34], [8.575, 1.425, 12.457], [1.243, 7.515, 13.571], [9.453, 1.032, 5.013], [2.191, 8.672, 11.382], [4.208, 8.184, 6.018], [9.647, 2.476, 5.808], [1.492, 9.01, 12.84], [4.941, 7.471, 15.644], [4.866, 8.541, 11.221], [7.528, 3.756, 9.204], [3.072, 6.487, 8.207], [7.533, 4.379, 7.71], [9.97, 4.954, 9.027], [8.498, 3.562, 5.395], [2.8, 2.696, 7.332], [1.955, 1.691, 9.43], [8.696, 3.088, 10.242], [7.53, 8.91, 11.044], [9.347, 2.106, 7.371], [7.524, 4.675, 6.123], [8.629, 2.917, 11.905], [7.769, 8.031, 7.452], [4.954, 4.745, 11.802], [6.704, 9.218, 7.482], [10.449, 6.452, 8.641], [8.483, 5.944, 14.516], [3.265, 4.152, 5.248], [8.193, 6.123, 5.739], [9.105, 8.671, 5.212], [3.902, 3.477, 11.726], [4.424, 2.517, 10.524], [9.299, 0.5, 9.474], [5.354, 1.542, 9.652], [9.963, 10.041, 5.525], [0.976, 9.902, 5.005], [5.645, 8.907, 6.297], [2.952, 1.328, 8.197], [5.923, 0.402, 10.629], [6.529, 0.801, 14.876], [7.505, 7.024, 13.741], [3.505, 7.688, 11.134], [2.588, 6.636, 13.816], [6.529, 4.987, 11.671], [2.595, 9.771, 13.768], [2.338, 2.895, 5.776], [2.207, 5.206, 14.469], [3.495, 6.816, 9.773], [6.514, 2.484, 9.033], [3.351, 7.867, 7.371], [0.69, 3.065, 5.644], [9.98, 10.101, 7.147], [4.397, 5.188, 5.886], [6.108, 9.288, 10.46], [5.929, 8.975, 8.88], [7.032, 6.374, 12.343], [5.934, 4.643, 5.683], [2.359, 10.478, 5.62], [3.961, 5.355, 7.454], [3.424, 9.337, 5.198], [2.252, 0.192, 7.252], [2.692, 1.472, 5.026], [4.458, 0.77, 8.461], [8.807, 7.499, 6.345], [10.143, 7.243, 7.208], [4.354, 6.725, 5.271], [10.228, 7.514, 9.815], [6.928, 4.961, 10.114], [7.316, 3.758, 12.45], [9.003, 0.622, 7.928], [7.481, 0.161, 7.499], [3.468, 6.738, 12.486], [3.9, 4.984, 23.566], [5.05, 3.233, 23.991], [10.217, 10.098, 17.524], [7.721, 1.447, 19.852], [2.265, 4.988, 16.607], [2.915, 9.942, 15.69], [10.3, 3.243, 23.995], [5.569, 3.497, 16.247], [0.062, 9.723, 12.689], [1.533, 10.313, 20.36], [2.608, 3.241, 23.942], [6.746, 10.2, 20.383], [5.371, 4.985, 22.177], [1.657, 3.165, 20.284], [1.509, 6.733, 20.327], [5.37, 8.486, 22.174], [10.297, 10.242, 23.99], [7.898, 8.575, 19.725], [7.855, 10.24, 23.94], [7.897, 8.49, 21.983], [5.371, 1.488, 22.172], [2.789, 6.295, 18.121], [2.606, 10.238, 23.937], [0.432, 1.518, 18.055], [8.022, 8.508, 13.83], [2.65, 1.493, 21.982], [8.859, 3.522, 15.859], [2.648, 8.492, 21.978], [3.734, 1.197, 15.76], [5.048, 10.237, 23.987], [5.045, 6.735, 23.99], [4.895, 9.034, 16.069], [7.975, 4.91, 19.798], [1.236, 10.243, 22.464], [5.242, 3.321, 18.469], [7.899, 4.989, 21.985], [10.296, 6.739, 23.991], [9.23, 6.722, 19.9], [7.854, 6.743, 23.94], [8.949, 5.245, 17.806], [6.489, 3.237, 22.465], [5.112, 2.156, 14.798], [1.239, 3.243, 22.466], [6.552, 1.627, 18.188], [8.979, 3.111, 19.335], [7.9, 1.492, 21.984], [1.014, 8.548, 18.315], [7.858, 3.24, 23.942], [2.516, 4.989, 19.754], [3.898, 8.486, 23.563], [9.148, 8.49, 23.568], [2.371, 8.559, 19.822], [6.485, 6.736, 22.466], [9.152, 4.989, 23.569], [2.604, 6.742, 23.933], [3.904, 1.486, 23.566], [4.488, 4.996, 19.644], [10.016, 3.326, 17.494], [6.487, 10.238, 22.465], [0.12, 8.492, 22.178], [6.628, 3.275, 20.316], [0.947, 3.585, 16.053], [4.225, 8.24, 19.573], [3.202, 3.563, 17.902], [9.152, 1.492, 23.569], [5.239, 6.778, 18.822], [0.122, 1.495, 22.179], [2.649, 4.987, 21.98], [1.234, 6.741, 22.462], [6.709, 6.715, 20.295], [2.918, 10.46, 18.148], [0.12, 4.991, 22.176], [10.426, 6.735, 18.183], [0.631, 6.308, 16.344], [2.37, 1.516, 19.212], [9.11, 8.264, 17.824], [10.017, 3.649, 12.402], [8.952, 10.408, 19.233], [5.138, 6.394, 16.824], [6.628, 10.305, 16.899], [3.41, 7.347, 15.079], [10.306, 4.603, 14.364], [0.861, 4.696, 18.383], [4.232, 1.941, 19.628], [8.662, 0.004, 14.016], [7.227, 5.01, 16.175], [8.731, 0.031, 16.291], [6.126, 6.923, 14.686], [2.388, 3.901, 11.433], [6.584, 8.385, 18.261], [1.009, 10.02, 16.026], [6.59, 4.911, 18.322], [4.213, 2.737, 13.174], [0.741, 3.394, 10.081], [9.553, 9.29, 10.668]]}, "structure_after_r2SCAN": {"cell_angstrom": [10.5, 10.5, 29.0], "elements": "O O O O O Si Si Si Si O Si Si O O O O O O O O Si Si O O Si Si O O O O Si O O Si Si O O Si O O Si Si Si Si O Si O O O O O O Si Si O O O Si O O O O O Si O O O O O Si O O Hf O Hf Hf Hf Hf O O O O O O O O O O O Hf O O O O O O O O O O O O O O Hf Hf Hf O O O O O Hf Hf Hf O O O O O Hf Hf Hf Hf Hf Hf O Hf O Hf Hf O O O O O Hf Hf O O Hf O O O U O U O O O O Eu O Eu O O Eu Eu O O O O O O O Eu Eu", "tags": "01101001111001001110010101100011110000111111101110000111000000000011100122111121112121122122212112121221121221212121121212212222112211112122211211111111111111111111111", "positions_angstrom": [[1.5, 6.109, 8.34], [8.456, 1.354, 12.259], [1.18, 7.419, 13.422], [9.453, 1.032, 5.013], [2.165, 8.627, 11.276], [4.208, 8.184, 6.018], [9.647, 2.476, 5.808], [1.47, 8.933, 12.734], [4.849, 7.3, 15.48], [4.858, 8.574, 11.227], [7.404, 3.708, 9.142], [3.072, 6.487, 8.207], [7.533, 4.379, 7.71], [9.972, 4.853, 8.845], [8.498, 3.562, 5.395], [2.8, 2.696, 7.332], [1.988, 1.6, 9.46], [8.595, 3.121, 10.15], [7.516, 9.014, 11.161], [9.347, 2.106, 7.371], [7.524, 4.675, 6.123], [8.558, 2.85, 11.769], [7.769, 8.031, 7.452], [4.891, 4.641, 12.022], [6.704, 9.218, 7.482], [10.433, 6.371, 8.582], [8.42, 5.852, 14.332], [3.265, 4.152, 5.248], [8.193, 6.123, 5.739], [9.105, 8.671, 5.212], [3.803, 3.42, 11.704], [4.418, 2.609, 10.442], [9.333, 0.55, 9.471], [5.316, 1.542, 9.634], [9.963, 10.041, 5.525], [0.976, 9.902, 5.005], [5.645, 8.907, 6.297], [2.952, 1.328, 8.197], [5.84, 0.445, 10.687], [6.445, 0.706, 14.71], [7.411, 6.935, 13.608], [3.526, 7.692, 11.073], [2.528, 6.552, 13.678], [6.428, 4.913, 11.642], [2.588, 9.65, 13.682], [2.338, 2.895, 5.776], [2.188, 5.096, 14.304], [3.549, 6.784, 9.753], [6.487, 2.393, 8.932], [3.351, 7.867, 7.371], [0.69, 3.065, 5.644], [9.98, 10.101, 7.147], [4.397, 5.188, 5.886], [6.104, 9.344, 10.499], [5.984, 9.005, 8.92], [6.977, 6.348, 12.173], [5.934, 4.643, 5.683], [2.359, 10.478, 5.62], [3.961, 5.355, 7.454], [3.424, 9.337, 5.198], [2.252, 0.192, 7.252], [2.692, 1.472, 5.026], [4.458, 0.77, 8.461], [8.807, 7.499, 6.345], [10.143, 7.243, 7.208], [4.354, 6.725, 5.271], [10.141, 7.31, 9.846], [6.67, 4.836, 10.06], [7.32, 3.743, 12.414], [9.003, 0.622, 7.928], [7.481, 0.161, 7.499], [3.483, 6.738, 12.421], [3.829, 4.854, 23.305], [4.979, 3.103, 23.73], [10.172, 9.968, 17.343], [7.657, 1.318, 19.621], [2.212, 4.84, 16.413], [2.87, 9.726, 15.592], [10.229, 3.113, 23.734], [5.391, 3.33, 16.08], [0.054, 9.673, 12.615], [1.418, 10.183, 20.125], [2.537, 3.111, 23.68], [6.664, 10.066, 20.123], [5.3, 4.854, 21.916], [1.567, 3.038, 20.066], [1.432, 6.616, 20.07], [5.299, 8.356, 21.913], [10.226, 10.112, 23.728], [7.825, 8.44, 19.505], [7.784, 10.11, 23.679], [7.826, 8.36, 21.722], [5.3, 1.358, 21.911], [2.712, 6.129, 17.904], [2.534, 10.108, 23.676], [0.42, 1.388, 17.876], [7.89, 8.409, 13.875], [2.578, 1.363, 21.721], [8.807, 3.353, 15.671], [2.577, 8.362, 21.716], [3.727, 0.954, 15.744], [4.976, 10.106, 23.726], [4.974, 6.604, 23.728], [4.842, 8.849, 15.936], [7.902, 4.748, 19.569], [1.165, 10.113, 22.203], [5.163, 3.178, 18.253], [7.828, 4.859, 21.724], [10.225, 6.609, 23.73], [9.145, 6.594, 19.684], [7.783, 6.613, 23.679], [8.895, 5.08, 17.615], [6.418, 3.107, 22.204], [4.963, 1.963, 14.656], [1.168, 3.113, 22.205], [6.499, 1.544, 17.981], [8.909, 2.955, 19.11], [7.829, 1.362, 21.723], [0.95, 8.38, 18.1], [7.786, 3.11, 23.68], [2.447, 4.856, 19.533], [3.827, 8.356, 23.302], [9.077, 8.359, 23.307], [2.333, 8.452, 19.574], [6.414, 6.606, 22.204], [9.08, 4.859, 23.308], [2.533, 6.611, 23.672], [3.832, 1.356, 23.304], [4.409, 4.827, 19.415], [9.96, 3.182, 17.28], [6.416, 10.108, 22.204], [0.049, 8.362, 21.917], [6.563, 3.138, 20.088], [0.894, 3.46, 15.876], [4.165, 8.023, 19.38], [3.092, 3.377, 17.755], [9.081, 1.362, 23.308], [5.198, 6.603, 18.617], [0.05, 1.365, 21.917], [2.578, 4.856, 21.719], [1.163, 6.61, 22.2], [6.646, 6.547, 20.079], [2.857, 10.211, 18.063], [0.049, 4.86, 21.915], [10.354, 6.588, 17.994], [0.582, 6.187, 16.162], [2.308, 1.373, 19.036], [9.049, 8.143, 17.615], [10.005, 3.479, 12.24], [8.874, 10.267, 19.032], [5.026, 6.194, 16.635], [6.581, 10.17, 16.721], [3.28, 7.251, 14.996], [10.275, 4.53, 14.129], [0.79, 4.567, 18.182], [4.192, 1.732, 19.376], [8.614, -0.078, 13.828], [7.123, 4.836, 15.924], [8.722, 0.001, 16.154], [5.998, 6.735, 14.498], [2.316, 3.92, 11.402], [6.537, 8.154, 18.056], [0.967, 9.878, 15.884], [6.522, 4.748, 18.113], [3.989, 2.51, 13.085], [0.697, 3.298, 9.97], [9.576, 9.22, 10.56]]}, "run_times": ["melt and quench of 2 cells with the learned potential PET-MAD, 64 runs (167 atoms): 3,577 to 6,317 s each on 4 vCPUs (AMD EPYC, Intel Xeon).", "r²SCAN relaxation in VASP, 128 runs (167 atoms): 1,064 to 16,756 s each on 16 vCPUs (AMD EPYC, Intel Xeon).", "HSE06 single point in VASP, 4 runs (167 atoms): 1,799 to 2,546 s each on 16 vCPUs (AMD EPYC)."]}